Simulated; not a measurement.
{"film": "amorphous In–Ga oxide (In:Ga = 1:1)", "defect": "one added H", "method": "Plane-wave PAW DFT in VASP 6.6.1, with the potentials In_d, Ga_d_GW, Zn, O and H, at 450 eV, in a periodic amorphous cell of about 72 metal atoms, made self-consistent at the one k-point (¼, ¼, ¼). Each run begins with a rough one in PBEsol, which in a charged cell gives a BRMIX warning, as it starts from neutral atoms. Every run is a single point at a structure that r²SCAN relaxed in our DFT code, in a cell that a learned potential had quenched. A defect's structure is a minimum from a search about one site. It needn't be the lowest there, nor its charge the stable one. The cell has one defect for about 100 O, and a uniform background cancels any charge. Its O are matched to the perfect film's by the least movement, which also names any vacant site, and a distance from the defect is from the nearest of that site and its H. r²SCAN and LAK are meta-GGAs, and HSE06 is a screened hybrid. A quadrupole coupling, as NMR sees it, is C_Q = eQV_zz/h, where V_zz is the largest principal value in size of the electric field gradient at the nucleus, with the atoms at rest and no spin. η is that tensor's asymmetry, from 0 to 1, and near 1 the sign of C_Q means little. Q is 2.85783 for ²H, −25.58 for ¹⁷O, 772 for ¹¹⁵In, 107 for ⁷¹Ga and 122 for ⁶⁷Zn, in mb (Pyykkö, Mol. Phys. 116, 1328, 2018), the last good to 8%. The cores are frozen, so their polarisation is left out. The atoms described are any H, any hydroxyl's O, the nearest metal to any H on metal and, where electrons are trapped, the nearby metal or pair of metals whose spheres gain most s electrons in r²SCAN. Beside an H, those must also match the metals that hold the electrons in our DFT code. If that leaves no O or no metal, the most changed one is added, which is that within 4 Å whose 1s level the defect moves most, up or down. In, Ga and Zn count as bonded to O within 2.65, 2.35 and 2.5 Å, and to H within 2.45, 2.2 and 2.25, and H to O within 1.3.", "film's_making": "The film is modelled by 8 cubic, periodic and stoichiometric cells of 180 atoms, with no surface and no hydrogen of their own. A learned potential cooled each from a melt, at 10 K/ps from 1,900 to 700 K, at no pressure. r²SCAN relaxed the cells to zero pressure, though a cube keeps a shear stress of about 1 GPa, and aged them: it put a vacancy (neutral, and +2) or a proton at each O, or a hydride beside each metal atom, relaxed, undid that and relaxed again, and kept any form that was over 0.04 eV lower with no O–O or metal–metal bond. A wider search can still find lower ones. A sputtered or ALD film isn't made so, and its structure may differ.", "known_errors": "Against PySCF's r²SCAN with all electrons in 11 small molecules, the gradients at In, Ga and Zn were on average 10 to 12% too small with the usual potentials, and 2 to 4% with semicore ones, which free the next s and p shells. With either they were about 4% too small at O, and 3% too large at H. In four cells of amorphous InGaZnO₄, semicore potentials raised In's by 10%, Ga's by 9% and Zn's by 4%. No value here is corrected for that. In five defects' cells with the usual potentials, a cutoff of 600 eV or four k-points moved an element's in r²SCAN by under 1% on average. No larger cell was tried, and no second code has repeated a film.", "lab_check": "Against seven measured couplings of Zn, Ga and O in crystalline oxides and hydroxides, r²SCAN's median miss was 20%, which misses our bar of 15%, LAK's 20% and HSE06's 18%. r²SCAN's were 20 to 26% too small at three Ga, 43% at the one Zn, and up to 17% too large at three O. With semicore potentials, which we tried afterwards, its median miss was 18%. We found none at In or H, or in a film.", "series": "Quadrupole couplings: added H atoms in amorphous In–Ga oxide (In:Ga = 1:1)", "cell": {"name": "cell 2, site 105", "atoms_with_no_defect": "In36 Ga36 O108", "side_Å": 13.21, "film's_density_g/cm³": 6.02}, "charge": "+1", "hydrogen_is": "a hydroxyl", "atoms_within_4_Å_of_the_defect_or_described_below,_by_their_numbers_in_this_cell,_xyz_in_Å": "H 180: 0.00 0.00 0.00; O 151: -0.15 -0.96 -0.08; O 101: -0.87 1.50 -1.40; O 115: 1.46 1.36 1.24; Ga 52: -1.90 -1.52 -0.74; Ga 65: -2.11 1.57 -0.03; O 105: -2.68 -0.19 0.39; In 4: 0.79 -2.30 1.22; O 72: 2.48 -1.53 -0.28; In 9: 2.94 0.52 -0.22; O 77: 1.41 -0.11 -2.64; In 20: 1.10 -2.03 -1.93; O 162: -1.10 -1.54 -2.50; O 114: 2.16 2.30 -1.11; O 78: 1.38 -1.06 2.90; Ga 66: 1.54 0.76 2.96; In 14: -0.53 0.45 -3.37; O 178: -1.64 2.78 1.26; O 128: 0.57 -3.58 -0.53; In 27: 0.09 3.25 -1.92; O 136: -2.23 -3.28 -0.31", "nuclei": [{"nucleus": "²H of atom 180", "is": "a hydroxyl's H", "neighbours_(and_how_many_O_each_metal_has)": "nearest O at 0.971 and 2.23 Å; its O has Ga at 1.95 Å (5 O), In at 2.09 Å (6 O), In at 2.49 Å (6 O)", "C_Q_MHz": {"r²SCAN": 0.276, "LAK": 0.276, "HSE06": 0.277}, "η": {"r²SCAN": 0.06, "LAK": 0.06, "HSE06": 0.06}}, {"nucleus": "¹⁷O of atom 151", "is": "a hydroxyl's O", "neighbours_(and_how_many_O_each_metal_has)": "Ga at 1.95 Å (5 O), In at 2.09 Å (6 O), In at 2.49 Å (6 O); H at 0.971 Å", "from_the_defect_Å": 0.97, "in_the_perfect_film": "Ga at 1.85 Å (5 O), In at 2.02 Å (6 O), In at 2.22 Å (6 O)", "moved_from_there_Å": 0.13, "in_the_perfect_film_in_r²SCAN": {"C_Q_MHz": 2.87, "η": 0.93}, "C_Q_MHz": {"r²SCAN": -6.72, "LAK": -6.92, "HSE06": -6.73}, "η": {"r²SCAN": 0.64, "LAK": 0.56, "HSE06": 0.67}}, {"nucleus": "⁷¹Ga of atom 52", "is": "the most changed metal within 4 Å", "neighbours": "O at 1.85, 1.91, 1.93, 1.95 and 1.96 Å; nearest metal Ga at 2.94 Å", "from_the_defect_Å": 2.54, "in_the_perfect_film": "O at 1.85, 1.87, 1.94, 1.97 and 2.01 Å; nearest metal Ga at 2.97 Å", "moved_from_there_Å": 0.06, "in_the_perfect_film_in_r²SCAN": {"C_Q_MHz": -16.1, "η": 0.79}, "C_Q_MHz": {"r²SCAN": 7.1, "LAK": 7.1, "HSE06": 7.3}, "η": {"r²SCAN": 0.88, "LAK": 0.89, "HSE06": 0.89}}], "other_atoms_within_4_Å": {"columns": "the atom (and its neighbours), its distance from the defect in Å, C_Q in MHz in the perfect film in r²SCAN, the same here in r²SCAN, LAK and HSE06, and η here in r²SCAN", "rows": ["O 101 (In2Ga) 2.23 6.47 5.43 5.01 5.70 0.45", "O 115 (In2Ga) 2.35 4.09 3.34 3.04 3.54 0.49", "Ga 65 (4 O) 2.63 10.6 9.8 9.7 10.0 0.40", "O 105 (In2Ga2) 2.71 -3.11 -2.93 -2.80 -2.96 0.90", "In 4 (6 O) 2.72 -237 -105 -103 -109 0.78", "O 72 (In3Ga) 2.93 3.62 3.09 2.94 3.20 0.84", "In 9 (5 O) 2.99 -159 -113 -112 -119 0.89", "O 77 (In2Ga) 2.99 4.66 4.49 4.19 4.69 0.46", "In 20 (6 O) 3.02 209 333 329 351 0.73", "O 162 (In2Ga2) 3.14 -2.57 2.43 2.29 2.54 0.72", "O 114 (In3Ga) 3.34 2.70 2.61 2.46 2.70 0.77", "O 78 (InGa2) 3.38 4.93 4.89 4.56 5.09 0.23", "Ga 66 (4 O) 3.43 18.0 16.1 16.2 16.7 0.31", "In 14 (6 O) 3.44 -106 -111 -110 -117 0.61", "O 178 (InGa2) 3.47 6.55 6.51 6.15 6.70 0.33", "O 128 (In2Ga) 3.66 4.17 4.69 4.35 4.94 0.87", "In 27 (6 O) 3.77 -256 306 304 322 0.53", "O 136 (In2Ga) 3.98 3.89 4.71 4.37 4.94 0.41"]}, "run_times": ["r²SCAN ground state, with core levels and field gradients, in VASP, 2 runs (180 to 181 atoms): 407 to 423 s each on 16 vCPUs (AMD EPYC).", "LAK ground state, with core levels and field gradients, in VASP (181 atoms): 909 s on 16 vCPUs (AMD EPYC).", "HSE06 ground state, with core levels and field gradients, in VASP (181 atoms): 2,746 s on 16 vCPUs (Intel Xeon)."]}